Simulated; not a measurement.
{"material": "a (111) superlattice of perovskite SrTiO₃ and SrSnO₃, with 3 and 1 planes of cations in turn, stress-free", "wanted": "its permittivity, soft modes and gap, as a capacitor's dielectric", "series": ["a (111) superlattice of perovskite SrTiO₃ and another oxide, with 3 and 1 planes of cations in turn, stress-free: that oxide changes", "a (111) superlattice of perovskite SrTiO₃ and SrSnO₃, stress-free: the number of planes of each changes"], "method": "Plane-wave PAW DFT in VASP 6.6.1 (a patched build, r10), at 0 K and without spin, in a neutral periodic cell, Sr₈Ti₆Sn₂O₂₄. It has a cutoff of 600 eV, mostly the GW potentials, a correction for Pulay stress, and 8 k-points, moved a quarter of a step off Γ. The learned potential PET-MAD searched for distortions from 34 shaken starts, and PBEsol relaxed its lowest 3 minima and went on from the lowest. Each functional relaxed the atoms and the lattice itself, and went on downhill wherever a vibration at Γ was unstable, alone or with a strain, whose stiffness was taken from the learned potential. So only distortions with this cell's period were tried. Force constants are by central differences: along all 117 directions in PBEsol, and along the soft and polar ones (24 in r²SCAN+rVV10 and 27 in the LDA) in the others, with PBEsol's between the rest. Optical permittivities and Born charges are by perturbation theory, which VASP doesn't have for meta-GGAs. So each permittivity that is labelled r²SCAN+rVV10 has that functional's structure and forces, but PBEsol's optical part and Born charges on that structure. For fields of 1 MV/cm, the atoms are relaxed at fixed strain under the field's forces on their zero-field Born charges, with the symmetry that the field leaves. Gaps are on a finer mesh through Γ. A hybrid's is for the r²SCAN+rVV10 structure, as PBEsol's gap there plus the hybrid's change from it on a coarse mesh. The dielectric-dependent hybrid is PBE0 with its share of exact exchange set to 1 over PBEsol's mean optical permittivity there.", "definitions": "Permittivities are relative and at fixed strain, for one domain with classical ions at 0 K, and have no part from moving walls, hopping defects or carriers. a, b and c are the conventional axes of the ideal perovskite structure, as this cell deforms them. Where it shears them, values along a, b and c are along the three perpendicular directions that lie nearest to them. A mean is a third of the trace. A numerical range is for every force constant being 0.1 eV/Å² stiffer or softer, and a permittivity is given as over a value where a direction that carries a dipole is too flat to resolve. The permittivity between two fields is the change in electric displacement over the change in field, each applied to the relaxed cell. An axis's soft mode is the lowest transverse vibration that gives at least a tenth of the ions' permittivity along it, or else the one that gives most. Where several give about a tenth, a slight change in the forces can change which that is. A negative frequency is an imaginary one. A polar distortion is one that allows a polarisation which the ions on their ideal sites wouldn't, and may be only a dopant's off-centring. Shifts are from the nearest ideal sites, less the anions' mean shift. Their polarisation has no part from the electrons, and includes that of the atoms that move around a dopant or vacancy, which isn't ferroelectricity. Space groups hold within 0.012 Å, and coordinations are Hoppe's effective ones. A cell's framework is the bonds of the cations on Ti's sites, up to 1.3 times each one's mean length. The cell counts as its phase while it keeps most of the ideal framework's bonds, gains few others, and keeps roughly its shape, so it may be tilted, distorted, or rebuilt around a dopant.", "known_errors": ["Against measurements, where the first method is judged by marks that were set beforehand. In these checks alone, a cell with any polar distortion counts as having a 1/ε of 0, since none of the measured crystals is ferroelectric.", "1/ε of titanates and KTaO₃ at room temperature, in r²SCAN+rVV10, PBEsol and the LDA: 5 values are off by a mean 46%, 61% and 32%, or with signs −43%, −61% and −12% (mark 20%). That misses. Scored again afterwards, with each polar cell's own permittivity: 5 values are off by a mean 36%, 42% and 32%, or with signs −33%, −41% and −12%.", "1/ε of rutile, titanates and BaZrO₃ under 50 K, in r²SCAN+rVV10, PBEsol and the LDA: 6 values are off by a mean 32%, 49% and 31%, or with signs −27%, −49% and −2.7% (mark 20%). That misses.", "1/ε between undoped oxides or their axes, in r²SCAN+rVV10, PBEsol and the LDA: 20 changes are off by 23%, 24% and 26% of their mean size (mark 50%); the sign is right in 20, 20 and 20 of 20 (mark 80%). That passes. Scored again afterwards, with each polar cell's own permittivity: 20 changes are off by 24%, 26% and 26% of their mean size; the sign is right in 20, 19 and 20 of 20.", "Whether a crystal, alloy or strained film is ferroelectric when cold, in r²SCAN+rVV10, PBEsol and the LDA: it's right in 17, 15 and 17 of 19 (mark 80%). That passes.", "SrTiO₃'s permittivity between ±1 MV/cm at room temperature, from a fit that is probably extrapolated, and which of two directions in rutile a field lowers more, in r²SCAN+rVV10, PBEsol and the LDA: 1 value is off by 39%, 54% and 17%, or with signs 39%, 54% and 17% (mark 30%); the sign is right in 1, 1 and 1 of 1 (mark 100%). That misses.", "Undoped oxides' soft modes at room temperature, in r²SCAN+rVV10, PBEsol and the LDA: 11 values are off by a mean 17%, 27% and 15%, or with signs −14%, −27% and −9% (mark 15%). That misses.", "Undoped oxides' lattice constants at room temperature, in r²SCAN+rVV10, PBEsol and the LDA: 12 values are off by a mean 0.2%, 0.3% and 1.2%, or with signs −0.2%, −0.3% and −1.2% (mark 0.5%). That passes.", "Undoped oxides' optical permittivity, which for the first method is PBEsol's on its structure, in r²SCAN+rVV10, PBEsol and the LDA: 7 values are off by a mean 15%, 16% and 15%, or with signs 15%, 16% and 15% (mark 10%). That misses.", "Undoped oxides' gaps, mostly optical ones, in HSE06, the dielectric-dependent hybrid, r²SCAN+rVV10, PBEsol and the LDA: 18 values are off by a mean 8%, 6%, 29%, 42% and 40%, or with signs −2.6%, 3.0%, −29%, −42% and −40% (mark 10%); 11 changes are off by 38%, 20%, 38%, 48% and 43% of their mean size (mark 50%); the sign is right in 10, 11, 10, 9 and 10 of 11 (mark 80%). That passes.", "No superlattice has a check against measurements.", "Undoped SrTiO₃ is slightly ferroelectric here in r²SCAN+rVV10 and PBEsol, but not in the LDA, so a change that undoes this can raise its permittivity. The real crystal isn't polar even when cold, because of its ions' quantum motion, which is left out here.", "A ferroelectric cell's permittivity is that of one frozen domain. So a dopant or strain that makes it more polar can lower it here, and yet raise it at room temperature, by bringing the Curie point nearer. No such permittivity has a check against measurements.", "A finer k-mesh moved a soft mode's force constant by up to 0.1 eV/Å² in rutile, anatase and SrTiO₃, which is about 3% of a permittivity of 100, and 30% of one of 1,000. Equivalent axes can differ by as much. Four cases were repeated whole on finer meshes, which moved their gaps by under 1%.", "In the first 63 repeats in Quantum ESPRESSO, with other potentials, PBEsol's 1/ε differed by a median 3%. Soft crystals differed more: KTaO₃'s permittivity was about 330 here and 2,500 there, and BaO's 109 and 75.", "The learned potential slightly favours polar forms. Of the first 135 cells that were searched again from another seed, two ended lower, by 1 and 4 meV per formula unit. "], "doubts": ["Some of these results are doubtful; see the notes after them."], "static_permittivity_normal_to_the_layers": {"r²SCAN+rVV10": 58.0, "PBEsol": 62.6, "LDA": 49.6}, "static_permittivity_along_a_b_c": {"r²SCAN+rVV10": [117, 117, 96.4], "PBEsol": [169, 169, 116], "LDA": [90.3, 90.3, 75.2]}, "mean_static_permittivity": {"r²SCAN+rVV10": 110, "PBEsol": 151, "LDA": 85.2}, "principal_static_permittivities": {"r²SCAN+rVV10": [57.9, 113, 160], "PBEsol": [62.5, 138, 253], "LDA": [49.4, 84.8, 122]}, "optical_permittivity_along_a_b_c": {"PBEsol on the r²SCAN+rVV10 structure": [5.59, 5.59, 5.59], "PBEsol": [5.6, 5.6, 5.6], "LDA": [5.57, 5.57, 5.58]}, "normal to the layers": {"static_permittivity's_numerical_range": {"r²SCAN+rVV10": [56.2, 60.0], "PBEsol": [60.4, 65.0], "LDA": [48.3, 51.0]}, "permittivity_between_fields_of_±1_MV_per_cm": {"r²SCAN+rVV10": 57.5, "PBEsol": 61.9, "LDA": 49.4}, "polarisation_gained_in_each_field_uC_per_cm2": {"r²SCAN+rVV10": [5.0, 5.0], "PBEsol": [5.39, 5.39], "LDA": [4.29, 4.29]}, "energy_stored_in_each_field_J_per_cm3": {"r²SCAN+rVV10": [2.49, 2.49], "PBEsol": [2.68, 2.68], "LDA": [2.13, 2.13]}}, "soft_mode_along_a_b_c_per_cm": {"r²SCAN+rVV10": [90, 90, 108], "PBEsol": [72, 72, 101], "LDA": [95, 95, 144]}, "its_share_of_the_ions'_permittivity": {"r²SCAN+rVV10": [0.46, 0.46, 0.11], "PBEsol": [0.61, 0.61, 0.23], "LDA": [0.34, 0.34, 0.59]}, "the_cell's_lowest_and_highest_optical_vibration_per_cm": {"PBEsol": [-8, 803]}, "gap_eV": {"r²SCAN+rVV10": 2.84, "PBEsol": 2.46, "LDA": 2.5, "HSE06": 4.01, "dielectric-dependent hybrid": 4.08}, "dielectric-dependent_hybrid's_share_of_exact_exchange": 0.179, "space_group": {"r²SCAN+rVV10": "C2/m", "PBEsol": "C2/m", "LDA": "C2/m"}, "a_b_c_A": {"r²SCAN+rVV10": [3.938, 3.938, 3.92], "PBEsol": [3.935, 3.935, 3.915], "LDA": [3.9, 3.9, 3.877]}, "angles_deg": {"r²SCAN+rVV10": [89.9, 89.9, 89.7], "PBEsol": [89.8, 89.8, 89.7], "LDA": [89.8, 89.8, 89.6]}, "volume_per_formula_unit_A3": {"r²SCAN+rVV10": 60.78, "PBEsol": 60.61, "LDA": 58.96}, "mean_polar_shift_of_Ti_along_a_b_c_A": {"r²SCAN+rVV10": [0.0, 0.0, 0.0], "PBEsol": [0.0, 0.0, 0.0], "LDA": [0.0, 0.0, 0.0]}, "mean_angle_at_the_anions_that_join_octahedra_deg": {"r²SCAN+rVV10": 168.6, "PBEsol": 166.8, "LDA": 166.2}, "what_explains_them_in_r²SCAN+rVV10": {"by_element": {"Sr": {"mean_bond_A": 2.736, "shortest_bond_A": 2.55, "coordination": 10.9, "largest_shift_A": 0.07, "mean_PBEsol_born_charge_along_a_b_c_e": [2.56, 2.56, 2.51]}, "Ti": {"mean_bond_A": 1.956, "shortest_bond_A": 1.937, "coordination": 6.0, "largest_shift_A": 0.02, "mean_PBEsol_born_charge_along_a_b_c_e": [6.71, 6.71, 6.77]}, "Sn": {"mean_bond_A": 2.034, "shortest_bond_A": 2.031, "coordination": 6.0, "largest_shift_A": 0.0, "mean_PBEsol_born_charge_along_a_b_c_e": [5.2, 5.2, 5.19]}, "O": {"largest_shift_A": 0.27, "mean_PBEsol_born_charge_along_a_b_c_e": [-2.96, -2.96, -2.96]}}, "framework's_bonds": {"ideal": 48, "lost": 0, "new": 0}, "valence_edge": {"over_the_mean_potential_at_the_oxygen_cores_eV": 122.08, "elements'_shares": {"O": 0.98}}, "conduction_edge": {"over_the_mean_potential_at_the_oxygen_cores_eV": 124.92, "elements'_shares": {"Ti": 0.9, "O": 0.06}}}, "changes": {"from": "perovskite SrTiO₃, stress-free", "1000 over the mean static permittivity": {"r²SCAN+rVV10": 7.6, "PBEsol": 3.5, "LDA": 10.2, "methods_agree_on_the_sign": "yes"}, "the gap, in eV": {"r²SCAN+rVV10": 0.46, "PBEsol": 0.34, "LDA": 0.52, "HSE06": 0.52, "dielectric-dependent hybrid": 0.66, "methods_agree_on_the_sign": "yes"}}, "r²SCAN+rVV10_structure": {"cell_A": [[3.928, -3.928, 0.0], [3.954, 3.954, 7.848], [-3.94, -3.94, 7.833]], "fractional_positions": {"Sr": "0.5000 0.0073 0.4979; 0.5000 0.2546 0.7494; 0.0000 0.0073 0.9979; 0.0000 0.2546 0.2494; 0.0000 0.4954 0.5006; 0.0000 0.7427 0.7521; 0.5000 0.4954 0.0006; 0.5000 0.7427 0.2521", "Ti": "0.0000 0.1273 0.6252; 0.0000 0.3750 0.8750; 0.5000 0.1273 0.1252; 0.5000 0.3750 0.3750; 0.5000 0.6227 0.6248; 0.0000 0.6227 0.1248", "Sn": "0.5000 0.8750 0.8750; 0.0000 0.8750 0.3750", "O": "0.0000 0.9803 0.5277; 0.2459 0.0181 0.7595; 0.0000 0.2703 0.7322; 0.7541 0.0181 0.7595; 0.5000 0.9803 0.0277; 0.2541 0.0181 0.2595; 0.7459 0.0181 0.2595; 0.5000 0.2703 0.2322; 0.2491 0.2423 0.4904; 0.7509 0.2423 0.4904; 0.5000 0.4797 0.5178; 0.2509 0.5077 0.7596; 0.7491 0.5077 0.7596; 0.5000 0.7697 0.7223; 0.2509 0.2423 0.9904; 0.0000 0.4797 0.0178; 0.2491 0.5077 0.2596; 0.0000 0.7697 0.2223; 0.2541 0.7319 0.4905; 0.7491 0.2423 0.9904; 0.7509 0.5077 0.2596; 0.7459 0.7319 0.4905; 0.2459 0.7319 0.9905; 0.7541 0.7319 0.9905"}}, "notes_on_the_results": {"doubts": ["In PBEsol and the LDA a vibration is so flat that the space group, and the directions of any tilts or polarisation, aren't settled."]}, "run_times": ["a search with the learned potential PET-MAD, 3 runs (20 to 40 atoms): 63 to 213 s each on 16 vCPUs (AMD EPYC, Intel Xeon).", "PBEsol relaxation in VASP, 4 runs (40 atoms): 468 to 917 s each on 32 vCPUs (AMD EPYC).", "PBEsol forces on displaced atoms in VASP, 3 runs (40 atoms): 1,638 to 2,169 s each on 32 vCPUs (AMD EPYC).", "r²SCAN+rVV10 relaxation in VASP (40 atoms): 1,210 s on 32 vCPUs (AMD EPYC).", "PBEsol permittivity and Born charges by perturbation theory in VASP, 2 runs (40 atoms): 3,071 to 4,049 s each on 32 vCPUs (AMD EPYC, Intel Xeon).", "r²SCAN+rVV10 forces on displaced atoms in VASP, 3 runs (40 atoms): 964 to 1,444 s each on 32 vCPUs (AMD EPYC).", "r²SCAN+rVV10 relaxation under constant forces in VASP (40 atoms): 1,023 s on 32 vCPUs (AMD EPYC).", "r²SCAN+rVV10 levels on a fine mesh in VASP (40 atoms): 844 s on 32 vCPUs (Intel Xeon).", "PBEsol relaxation under constant forces in VASP (40 atoms): 273 s on 32 vCPUs (Intel Xeon).", "PBEsol levels on a fine mesh in VASP, 2 runs (40 atoms): 524 to 889 s each on 32 vCPUs (AMD EPYC).", "LDA relaxation in VASP (40 atoms): 496 s on 32 vCPUs (AMD EPYC).", "LDA forces on displaced atoms in VASP, 3 runs (40 atoms): 281 to 1,211 s each on 32 vCPUs (AMD EPYC, Intel Xeon).", "LDA permittivity and Born charges by perturbation theory in VASP (40 atoms): 2,234 s on 32 vCPUs (Intel Xeon).", "LDA relaxation under constant forces in VASP (40 atoms): 413 s on 32 vCPUs (AMD EPYC).", "LDA levels on a fine mesh in VASP (40 atoms): 838 s on 32 vCPUs (AMD EPYC).", "HSE06 single point in VASP, 3 runs (20 to 40 atoms): 371 to 1,219 s each on 32 vCPUs (AMD EPYC, Intel Xeon).", "dielectric-dependent hybrid single point in VASP (40 atoms): 1,070 s on 32 vCPUs (AMD EPYC).", "PBEsol relaxation in VASP, 4 runs (20 atoms): 125 to 316 s each on 16 vCPUs (AMD EPYC, Intel Xeon).", "PBEsol forces on displaced atoms in VASP, 4 runs (20 atoms): 845 to 1,289 s each on 16 vCPUs (AMD EPYC).", "r²SCAN+rVV10 relaxation in VASP, 3 runs (20 atoms): 293 to 1,237 s each on 16 vCPUs (AMD EPYC).", "PBEsol permittivity and Born charges by perturbation theory in VASP, 2 runs (20 atoms): 1,308 to 2,349 s each on 16 vCPUs (AMD EPYC).", "r²SCAN+rVV10 forces on displaced atoms in VASP, 6 runs (20 atoms): 593 to 982 s each on 16 vCPUs (AMD EPYC).", "LDA relaxation in VASP, 2 runs (20 atoms): 261 to 856 s each on 16 vCPUs (AMD EPYC).", "LDA forces on displaced atoms in VASP, 4 runs (20 atoms): 135 to 669 s each on 16 vCPUs (AMD EPYC).", "PBEsol levels on a fine mesh in VASP, 2 runs (20 atoms): 176 to 277 s each on 16 vCPUs (AMD EPYC)."]}